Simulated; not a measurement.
{"formula": "Zr3Pd2PtAl3", "space_group": "P-62m", "property": "optical response and colour of a metal", "method": {"name": "r²SCAN", "program": "dft", "known_error": "In our tests on 21 metals, its reflectance near 633 nm missed the measured one by 4 percentage points in the median, but by 19 to 28 in copper, TiN and AuAl₂, and in an earlier test by 38 in VN."}, "notes": ["The spectrum is that of independent particles, without local fields or spin–orbit coupling. The free electrons' damping isn't calculated, but taken as 0.1 eV. The transitions between bands are smeared by 0.1 eV, and their lifetimes, which would smooth peaks and dips, are left out.", "A reflectance is a flat surface's at normal incidence, and the colour is that of its mirror reflection in daylight. They and ε are means over polarisations. The film is free-standing and has that mean ε, and the sunlight is AM1.5G. The sphere is far smaller than the wavelength, and a value for a range is a mean over photon energy.", "The lowest plasmon is taken as the first energy at which ε₁ rises through zero with an ε₂ under 2, or under 5 if that zero is sharp. The strongest peak of energy loss can lie far higher. Over 8 eV ε₁ often grazes zero, so the plasmon can be many eV wide, and another zero could have counted. Its energy hasn't been tested against measurement."], "caution": "Some of these results are doubtful; see the notes after them.", "structure": {"cell": {"a": 7.137, "c": 3.621}, "sites": [["Zr", "3f", 0.4016, 0, 0], ["Pd", "2d", "1/3", "2/3", 0.5], ["Pt", "1a", 0, 0, 0], ["Al", "3g", 0.7441, 0, 0.5]], "relaxed_in": "r²SCAN", "starting_structure": "a calculated one from the Open Quantum Materials Database"}, "values": {"unscreened_plasma_energy_of_free_electrons_eV": 2.94, "least_unscreened_plasma_energy_over_polarisations_eV": 1.0, "polarisation_of_plasmon_and_onset": "along c", "lowest_plasmon_eV": 16.03, "interband_onset_eV": null, "reflectance_percent": {"450 nm": 53, "550 nm": 58, "633 nm": 58, "650 nm": 59}, "permittivity_at_633_nm": {"ε1": 0.51, "ε2": 26}, "interband_ε2": {"0.5 eV": 21, "0.75 eV": 31, "1 eV": 28, "1.25 eV": 30, "1.5 eV": 31, "2 eV": 26, "3 eV": 13, "5 eV": 12}, "colour_CIELAB": {"L*": 80, "a*": 1, "b*": 3, "C*": 3}, "sunlight_absorbed_by_an_opaque_piece_percent": 43, "daylight_through_a_10_nm_film_percent": 20, "width_of_hyperbolic_range_eV": 0.32, "absorption_of_a_small_sphere_in_water_um2_per_um3": {"400 to 700 nm": 14, "700 to 1350 nm": 3.6}, "mean_interband_ε2_from_800_to_2500_nm": 29}, "ground_state": {"method": "r²SCAN", "program": "dft", "energy_above_hull_meV_per_atom": 15, "magnetic_order": "none"}, "notes_on_the_results": {"notes": ["The free electrons' plasma energy is 2.94 eV (1.0 across c and 4.9 along c). The plasmon is given for light polarised along c, where the crystal conducts best. That polarisation's ε₁ first rises through zero at 0.94 eV, but with an ε₂ of 23 that is too damped to count as a plasmon. The lowest zero that is sharp, or has little loss, is the plasmon at 16.03 eV.", "Up to 8 eV, the mean ε₂ of the transitions between bands has local peaks of 36 at 1.7 eV and 12 at 4.9 eV. For light polarised along c, the ε₂ of the transitions between bands is already over 1 at 0.3 eV, the lowest energy that is looked at, so no onset is given. A clear window, in which it stays under 1 just above the plasmon, is looked for only where the plasmon lies under 5 eV.", "At 633 nm, by axis, ε is 1.1 + 28i across c and −0.76 + 23i along c.", "The absorption of a small sphere of it in water has no strong, clear peak between 0.5 and 5 eV, but rises to 43 μm² per μm³ by 5 eV. The sphere's plasmon needs ε₁ near −3.5 and a small ε₂.", "From 0.3 eV, the lowest energy that is looked at, to 0.62 eV the crystal is hyperbolic: ε₁ is negative for one polarisation and positive for another, and in both larger in size than ε₂. The loss matters least at 0.44 eV, where ε is 61 + 18i across c and −88 + 30i along c. Its upper end is set by the negative ε₁, and just beyond it ε is −18 + 19i along c.", "Its free electrons move almost only along one direction. Such a metal often opens a gap by a Peierls distortion, which needs a larger cell or less symmetry than the relaxation allows."]}, "run_times": {"this_property": ["r²SCAN single point with independent-particle optics (9 atoms, 432 k-points, 129 bands, k·p interpolation between the k-points): 87 s on 4 vCPUs (AMD EPYC)."]}}